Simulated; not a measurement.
{"formula": "SrLa3V4O16", "space_group": "P-4m2", "property": "electric field gradients and quadrupole couplings", "method": {"name": "r²SCAN", "program": "dft", "known_error": "In our tests on 74 crystals, none a known magnet or with a U, 83 quadrupole couplings lay typically 10% from the measured ones, but small ones can be far off, and in four salts with nearly degenerate d orbitals Fe's Mössbauer splittings were mostly 1.6 to 3 times too large."}, "notes": ["The gradients are for atoms at rest. Vzz is the tensor's principal value of largest size. A coupling is the size of eQVzz/h, for the isotope's tabulated quadrupole moment Q (Stone, IAEA, INDC(NDS)-0833, 2021). A site's number counts its element's sites in the structure's order.", "The gradients are those of the magnetic state, whose order, uneven filling of the orbitals or slight distortion can give a site a gradient or an asymmetry that the structure's symmetry forbids. Where it makes a site's atoms differ, the largest is given. An NQR line leaves out the hyperfine field of that order, which would split it.", "The remaining notes are on the crystal's structure and ground state.", "Without a U, r²SCAN can turn an insulating oxide or halide with moments into a metal.", "r²SCAN can give a metal moments that are too large, or that the real one lacks, and can choose the wrong order."], "caution": "The crystal's structure or ground state is in some doubt; see the notes after the results.", "values": {"sites": {"Sr": {"Vzz_1e21_V_per_m2": 0.76, "asymmetry": 0.0, "isotope": "87Sr", "quadrupole_coupling_size_MHz": 5.58, "highest_NQR_line_MHz": 0.929}, "La1": {"Vzz_1e21_V_per_m2": 2.48, "asymmetry": 0.0, "isotope": "139La", "quadrupole_coupling_size_MHz": 12.3, "highest_NQR_line_MHz": 2.64}, "La2": {"Vzz_1e21_V_per_m2": 0.92, "asymmetry": 0.28, "isotope": "139La", "quadrupole_coupling_size_MHz": 4.59, "highest_NQR_line_MHz": 0.976}, "V1": {"Vzz_1e21_V_per_m2": -4.43, "asymmetry": 0.0, "Vzz_axis": "along c", "isotope": "51V", "quadrupole_coupling_size_MHz": 5.56, "highest_NQR_line_MHz": 1.19}, "V2": {"Vzz_1e21_V_per_m2": -2.45, "asymmetry": 0.0, "Vzz_axis": "along c", "isotope": "51V", "quadrupole_coupling_size_MHz": 3.08, "highest_NQR_line_MHz": 0.659}, "V3": {"Vzz_1e21_V_per_m2": -4.78, "asymmetry": 0.02, "Vzz_axis": "along c", "isotope": "51V", "quadrupole_coupling_size_MHz": 6.01, "highest_NQR_line_MHz": 1.29}, "O1": {"Vzz_1e21_V_per_m2": -1.53, "asymmetry": 0.41, "isotope": "17O", "quadrupole_coupling_size_MHz": 0.95, "highest_NQR_line_MHz": 0.276}, "O2": {"Vzz_1e21_V_per_m2": 0.69, "asymmetry": 0.46, "isotope": "17O", "quadrupole_coupling_size_MHz": 0.428, "highest_NQR_line_MHz": 0.124}, "O3": {"Vzz_1e21_V_per_m2": 1.32, "asymmetry": 0.5, "isotope": "17O", "quadrupole_coupling_size_MHz": 0.815, "highest_NQR_line_MHz": 0.234}, "O4": {"Vzz_1e21_V_per_m2": 1.63, "asymmetry": 0.27, "isotope": "17O", "quadrupole_coupling_size_MHz": 1.01, "highest_NQR_line_MHz": 0.299}}}, "structure": {"cell": {"a": 7.488, "c": 6.569}, "sites": [["Sr", "1a", 0, 0, 0], ["La", "1c", 0.5, 0.5, 0.5], ["La", "2g", 0, 0.5, 0.2433], ["V", "1b", 0.5, 0.5, 0], ["V", "1d", 0, 0, 0.5], ["V", "2g", 0, 0.5, 0.7439], ["O", "4j", 0.1808, 0, 0.6589], ["O", "4j", 0.3257, 0, 0.0909], ["O", "4k", 0.1778, 0.5, 0.5774], ["O", "4k", 0.3234, 0.5, 0.1651]], "relaxed_in": "r²SCAN", "starting_structure": "a guess, made by putting other elements into another crystal's structure, and relaxing or resizing it with learned potentials"}, "ground_state": {"method": "r²SCAN", "program": "dft", "energy_above_hull_meV_per_atom": 65, "magnetic_order": "ferromagnetic", "kind_of_order_is_decided_in_this_method": false}, "notes_on_the_results": {"notes": ["By Löwdin's projections, V1's d orbitals hold 3.27 electrons, and dxy + dx²−y² − (dxz + dyz)/2 − dz² is −0.03, with z along the axis of Vzz; V2's d orbitals hold 3.27 electrons, and dxy + dx²−y² − (dxz + dyz)/2 − dz² is −0.02, with z along the axis of Vzz; V3's d orbitals hold 3.28 electrons, and dxy + dx²−y² − (dxz + dyz)/2 − dz² is −0.04, with z along the axis of Vzz. These counts move charge from anions to cations, so they compare only between sites with like neighbours, and to about 0.03 electron. A positive imbalance makes Vzz more positive, but uneven p orbitals, which aren't counted, often outweigh it.", "At Sr, La1, La2, O1, O2, O3 and O4, a coarser mesh of k-points may change the gradient by up to a quarter, or by 0.04 × 10²¹ V/m² where it is small.", "The remaining notes are on the crystal's structure and ground state.", "The magnetic order is undecided, since a rougher run with opposed spins, which are slight within the atomic spheres, ended near or below parallel spins and wasn't followed up.", "The ground state's Fermi level lies about 0.1 eV below a gap of about 3.4 eV, with 1 hole between them for every 24 atoms. A functional without exact exchange, or a high symmetry, can spread out a carrier that the real crystal traps."]}, "run_times": {"this_property": ["r²SCAN single point with electric field gradients, 2 runs (24 atoms, spin-polarised): 69 s (250 k-points) and 2.2 min (500 k-points) on 16 vCPUs.", "r²SCAN single point (24 atoms, 250 k-points, spin-polarised): 96 s on 16 vCPUs (Intel Xeon).", "Together these used 79 vCPU-minutes."]}}